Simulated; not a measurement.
{"formula": "SbI2F6", "space_group": "P-1", "property": "electric field gradients and quadrupole couplings", "method": {"name": "r²SCAN+rVV10", "program": "our DFT code", "known_error": "In our tests on 74 crystals, 83 quadrupole couplings of various elements lay typically 10% from the measured ones, and within 25% four times in five, though small ones can be far off."}, "notes": ["The gradients are for atoms at rest. Vzz is the tensor's principal value of largest size. A coupling is the size of eQVzz/h, for the isotope's tabulated quadrupole moment Q (Stone, IAEA, INDC(NDS)-0833, 2021). A site's number counts its element's sites in the structure's order.", "Spin–orbit coupling is left out, which can move the gradients at and beside Sb and I. In our tests it moved some heavy elements' by next to nothing, and Bi's in Bi₂Se₃ by over half."], "caution": "The crystal's structure or ground state is in some doubt; see the notes after the results.", "structure": {"cell": {"a": 5.728, "b": 7.855, "c": 8.159, "alpha": 76.94, "beta": 78.95, "gamma": 80.41}, "sites": [["Sb", "2i", 0.0614, 0.2004, 0.1789], ["I", "2i", 0.3829, 0.6115, 0.2683], ["I", "2i", 0.3813, 0.2532, 0.5616], ["F", "2i", 0.0599, 0.6699, 0.0186], ["F", "2i", 0.0798, 0.6223, 0.6945], ["F", "2i", 0.189, 0.0758, 0.3797], ["F", "2i", 0.2168, 0.9129, 0.7455], ["F", "2i", 0.2207, 0.02, 0.0654], ["F", "2i", 0.3384, 0.3192, 0.1162]], "relaxed_in": "r²SCAN+rVV10", "starting_structure": "a calculated one from the Materials Project"}, "values": {"sites": {"Sb": {"Vzz_1e21_V_per_m2": 2.33, "asymmetry": 0.68, "isotope": "121Sb", "quadrupole_coupling_size_MHz": 30.6, "highest_NQR_line_MHz": 8.54}, "I1": {"Vzz_1e21_V_per_m2": -120, "asymmetry": 0.76, "Vzz_axis": "at 90° to its shortest bond (to I)", "isotope": "127I", "quadrupole_coupling_size_MHz": 1989, "highest_NQR_line_MHz": 547}, "I2": {"Vzz_1e21_V_per_m2": -121, "asymmetry": 0.8, "Vzz_axis": "at 90° to its shortest bond (to I)", "isotope": "127I", "quadrupole_coupling_size_MHz": 2011, "highest_NQR_line_MHz": 550}, "F1": {"Vzz_1e21_V_per_m2": 16.0, "asymmetry": 0.04}, "F2": {"Vzz_1e21_V_per_m2": 14.9, "asymmetry": 0.06}, "F3": {"Vzz_1e21_V_per_m2": 13.8, "asymmetry": 0.27}, "F4": {"Vzz_1e21_V_per_m2": 16.0, "asymmetry": 0.08}, "F5": {"Vzz_1e21_V_per_m2": 16.0, "asymmetry": 0.06}, "F6": {"Vzz_1e21_V_per_m2": 14.6, "asymmetry": 0.15}}}, "ground_state": {"method": "r²SCAN+rVV10", "program": "our DFT code", "energy_above_hull_meV_per_atom": 0, "magnetic_order": "none"}, "notes_on_the_results": {"notes": ["By Löwdin's projections, I1's p orbital along the axis of Vzz holds 1.98 electrons, and the two across it 1.28 each on average; I2's p orbital along the axis of Vzz holds 1.98 electrons, and the two across it 1.28 each on average. These counts move charge from anions to cations, so they compare only between sites with like neighbours, and to about 0.03 electron. In our tests such counts followed large changes of a gradient, but not always those of about 10%.", "The remaining notes are on the crystal's structure and ground state.", "An estimate puts this formula's other structure higher. It rests on a stored DFT result in VASP's r²SCAN+rVV10, shifted by a fit to the scale of our DFT code's r²SCAN+rVV10. Only the shift depends on a structure that a learned potential relaxed.", "In our tests on crystals of molecules, so narrow a gap in r²SCAN+rVV10 was typically 25 to 40% narrower than HSE06's, which may itself be too narrow."]}, "run_times": {"this_property": ["Our DFT code, r²SCAN+rVV10 single point with electric field gradients (18 atoms, 140 k-points): 16 s on 16 vCPUs (AMD EPYC).", "Our DFT code, r²SCAN+rVV10 single point (18 atoms, 140 k-points): 24 s on 16 vCPUs (AMD EPYC).", "Together these used 11 vCPU-minutes."]}}